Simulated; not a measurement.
{"formula": "CdUTiO6", "space_group": "P-31c", "property": "electric field gradients and quadrupole couplings", "method": {"name": "r²SCAN", "program": "dft", "known_error": "In our tests on 74 crystals, 83 quadrupole couplings of various elements lay typically 10% from the measured ones, and within 25% four times in five, though small ones can be far off."}, "notes": ["The gradients are for atoms at rest. Vzz is the tensor's principal value of largest size. A coupling is the size of eQVzz/h, for the isotope's tabulated quadrupole moment Q (Stone, IAEA, INDC(NDS)-0833, 2021). The gradients are calculated with harder PAW data than usual, which can change the gradients at elements other than U by about a tenth.", "Spin–orbit coupling is left out, which can move the gradients at and beside U. In our tests it moved some heavy elements' by next to nothing, and Bi's in Bi₂Se₃ by over half.", "The remaining notes are on the crystal's structure and ground state.", "Where empty 5f levels set the gap, that in r²SCAN can be far narrower than a hybrid functional's, and we haven't tested it against measurement.", "With spin–orbit coupling a gap in r²SCAN is usually too narrow, so it needn't be nearer the real one than the gap without."], "caution": "Some of these results are doubtful; see the notes after them.", "values": {"sites": {"Cd": {"Vzz_1e21_V_per_m2": 1.24, "asymmetry": 0.0}, "U": {"Vzz_1e21_V_per_m2": 49.8, "asymmetry": 0.0, "Vzz_axis": "along c"}, "Ti": {"Vzz_1e21_V_per_m2": 1.81, "asymmetry": 0.0, "isotope": "49Ti", "quadrupole_coupling_size_MHz": 10.8, "highest_NQR_line_MHz": 2.31}, "O": {"Vzz_1e21_V_per_m2": -2.74, "asymmetry": 0.86, "isotope": "17O", "quadrupole_coupling_size_MHz": 1.7, "highest_NQR_line_MHz": 0.459}}}, "structure": {"cell": {"a": 5.412, "c": 9.313}, "sites": [["Cd", "2b", 0, 0, 0], ["U", "2c", "1/3", "2/3", 0.25], ["Ti", "2d", "2/3", "1/3", 0.25], ["O", "12i", 0.0155, 0.3691, 0.6385]], "relaxed_in": "r²SCAN", "starting_structure": "a calculated one from the Alexandria database"}, "ground_state": {"method": "r²SCAN", "program": "dft", "energy_above_hull_meV_per_atom": 43, "magnetic_order": "none"}, "notes_on_the_results": {"notes": ["Where the asymmetry is near 1, Vzz's sign and axis say little."]}, "run_times": {"this_property": ["r²SCAN single point with electric field gradients (18 atoms, 196 k-points, 800 eV cutoff): 72 s on 4 vCPUs (Intel Xeon)."]}}